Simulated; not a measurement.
{"formula": "BaV2O6·H2O", "space_group": "P2_12_12_1", "property": "the elastic constants, and the bulk, shear and Young's moduli", "method": {"name": "small strains, starting from the crystal as relaxed in PBEsol", "program": "our DFT code", "run_in": "PBEsol", "as_run": ["Our DFT code strained the relaxed crystal, in PBEsol."], "by_quantity": ["bulk modulus: PBEsol, Hill's mean"], "in_general": "The cell is strained slightly along each independent direction, its atoms are relaxed, and the elastic constants are read from the stresses, in the ground state's own method and magnetic order. The moduli are Hill's means for a dense polycrystal at 0 K. They say how a perfect crystal gives at first, and nothing of when it yields or breaks. Our DFT code, VASP or ABINIT gives the forces and stresses, and our own scripts fit the constants to them. Outside our DFT code they also relax the atoms, and they correct VASP's stress for its cutoff."}, "notes": ["Our DFT code strained the relaxed crystal, in PBEsol."], "structure": {"cell": {"a": 7.334, "b": 8.94, "c": 9.869}, "sites": [["Ba", "4a", 0.2286, 0.1098, 0.4687], ["V", "4a", 0.0241, 0.7736, 0.6777], ["V", "4a", 0.2087, 0.4992, 0.4864], ["O", "4a", 0.0046, 0.2376, 0.6601], ["O", "4a", 0.0503, 0.5984, 0.5911], ["O", "4a", 0.0829, 0.3828, 0.3938], ["O", "4a", 0.0924, 0.8646, 0.3454], ["O", "4a", 0.1504, 0.6047, 0.0737], ["O", "4a", 0.1751, 0.3706, 0.881], ["O", "4a", 0.2041, 0.8819, 0.6672], ["H", "4a", 0.0178, 0.8734, 0.2615], ["H", "4a", 0.1549, 0.7674, 0.3402]], "relaxed_in": "PBEsol", "starting_structure": "one from the Crystallography Open Database (Avtamonova et al., Izvestiya Akademii Nauk SSSR, Neorganicheskie Materialy, 1988), to which we added H by geometry"}, "values": {"bulk_modulus_in_GPa": 34, "shear_modulus_in_GPa": 17, "Young's_modulus_in_GPa": 44}, "notes_on_the_results": {"notes": ["Elastic constants in GPa (atoms relaxed under strains of about 1%, x along a and y in the plane of a and b): C₁₁ = 61.6, C₁₂ = 28.7, C₁₃ = 23.1, C₂₂ = 77.0, C₂₃ = 22.6, C₃₃ = 35.7, C₄₄ = 12.9, C₅₅ = 19.5, C₆₆ = 25.1.", "A polycrystal, by Hill's mean: bulk modulus 33.6 GPa, shear modulus 17.2 GPa, Young's modulus 44.1 GPa, Poisson's ratio 0.28."]}, "run_times": {"this_calculation": ["Our DFT code, PBEsol relaxation in a fixed cell for the elastic constants, 7 runs (48 atoms, 36 k-points): from 30 s (4 steps) to 1.7 min (6 steps) on 16 vCPUs, summing to 9.1 min."]}}